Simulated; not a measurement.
{"formula": "C5H11Cl3GaN", "space_group": "P-1", "property": "electric field gradients and quadrupole couplings", "method": {"name": "r²SCAN+rVV10", "program": "dft", "known_error": "In our tests on 74 crystals, 83 quadrupole couplings of various elements lay typically 10% from the measured ones, and within 25% four times in five, though small ones can be far off."}, "notes": ["The gradients are for atoms at rest. Vzz is the tensor's principal value of largest size. A coupling is the size of eQVzz/h, for the isotope's tabulated quadrupole moment Q (Stone, IAEA, INDC(NDS)-0833, 2021). A site's number counts its element's sites in the structure's order.", "Our tests had no ²H, and no ¹⁴N in a molecule. Where water or a CH₃, NH₃ or NH₄ group turns, a measured coupling is an average, and can be far smaller.", "The remaining notes are on the crystal's structure and ground state.", "In a crystal of molecules, the gap in r²SCAN+rVV10 was typically 35 to 45% narrower than by G₀W₀ in our tests."], "values": {"sites": {"N": {"Vzz_1e21_V_per_m2": -4.15, "asymmetry": 0.23, "isotope": "14N", "quadrupole_coupling_size_MHz": 2.05, "highest_NQR_line_MHz": 1.66}, "H1": {"Vzz_1e21_V_per_m2": 2.7, "asymmetry": 0.06, "isotope": "2H", "quadrupole_coupling_size_MHz": 0.187, "highest_NQR_line_MHz": 0.143}, "H2": {"Vzz_1e21_V_per_m2": 2.68, "asymmetry": 0.02, "isotope": "2H", "quadrupole_coupling_size_MHz": 0.185, "highest_NQR_line_MHz": 0.14}, "H3": {"Vzz_1e21_V_per_m2": 3.18, "asymmetry": 0.04, "isotope": "2H", "quadrupole_coupling_size_MHz": 0.22, "highest_NQR_line_MHz": 0.167}, "H4": {"Vzz_1e21_V_per_m2": 2.74, "asymmetry": 0.01, "isotope": "2H", "quadrupole_coupling_size_MHz": 0.19, "highest_NQR_line_MHz": 0.143}, "H5": {"Vzz_1e21_V_per_m2": 2.64, "asymmetry": 0.06, "isotope": "2H", "quadrupole_coupling_size_MHz": 0.183, "highest_NQR_line_MHz": 0.14}, "H6": {"Vzz_1e21_V_per_m2": 2.76, "asymmetry": 0.02, "isotope": "2H", "quadrupole_coupling_size_MHz": 0.19, "highest_NQR_line_MHz": 0.144}, "H7": {"Vzz_1e21_V_per_m2": 2.69, "asymmetry": 0.02, "isotope": "2H", "quadrupole_coupling_size_MHz": 0.186, "highest_NQR_line_MHz": 0.14}, "H8": {"Vzz_1e21_V_per_m2": 2.77, "asymmetry": 0.02, "isotope": "2H", "quadrupole_coupling_size_MHz": 0.192, "highest_NQR_line_MHz": 0.145}, "H9": {"Vzz_1e21_V_per_m2": 2.67, "asymmetry": 0.07, "isotope": "2H", "quadrupole_coupling_size_MHz": 0.184, "highest_NQR_line_MHz": 0.142}, "H10": {"Vzz_1e21_V_per_m2": 2.64, "asymmetry": 0.07, "isotope": "2H", "quadrupole_coupling_size_MHz": 0.182, "highest_NQR_line_MHz": 0.14}, "H11": {"Vzz_1e21_V_per_m2": 2.7, "asymmetry": 0.02, "isotope": "2H", "quadrupole_coupling_size_MHz": 0.187, "highest_NQR_line_MHz": 0.141}, "Ga": {"Vzz_1e21_V_per_m2": 1.24, "asymmetry": 0.54, "isotope": "69Ga", "quadrupole_coupling_size_MHz": 5.13, "highest_NQR_line_MHz": 2.69}, "C1": {"Vzz_1e21_V_per_m2": 3.62, "asymmetry": 0.09}, "C2": {"Vzz_1e21_V_per_m2": 0.75, "asymmetry": 0.7}, "C3": {"Vzz_1e21_V_per_m2": -0.8, "asymmetry": 0.61}, "C4": {"Vzz_1e21_V_per_m2": 3.71, "asymmetry": 0.15}, "C5": {"Vzz_1e21_V_per_m2": 0.66, "asymmetry": 0.43}, "Cl1": {"Vzz_1e21_V_per_m2": 16.7, "asymmetry": 0.09, "Vzz_axis": "towards a neighbouring Ga", "isotope": "35Cl", "quadrupole_coupling_size_MHz": 33.0, "highest_NQR_line_MHz": 16.5}, "Cl2": {"Vzz_1e21_V_per_m2": 17.3, "asymmetry": 0.04, "Vzz_axis": "towards a neighbouring Ga", "isotope": "35Cl", "quadrupole_coupling_size_MHz": 34.2, "highest_NQR_line_MHz": 17.1}, "Cl3": {"Vzz_1e21_V_per_m2": 17.9, "asymmetry": 0.04, "Vzz_axis": "towards a neighbouring Ga", "isotope": "35Cl", "quadrupole_coupling_size_MHz": 35.3, "highest_NQR_line_MHz": 17.7}}}, "structure": {"cell": {"a": 6.586, "b": 8.234, "c": 9.187, "alpha": 83.26, "beta": 82.33, "gamma": 80.23}, "sites": [["N", "2i", 0.1805, 0.39, 0.297], ["H", "2i", 0.0774, 0.6489, 0.7983], ["H", "2i", 0.0749, 0.0763, 0.313], ["H", "2i", 0.1177, 0.3467, 0.3994], ["H", "2i", 0.0819, 0.0731, 0.1208], ["H", "2i", 0.1509, 0.3618, 0.0775], ["H", "2i", 0.3588, 0.8747, 0.7055], ["H", "2i", 0.4167, 0.1083, 0.4189], ["H", "2i", 0.4214, 0.939, 0.2127], ["H", "2i", 0.4638, 0.4011, 0.3737], ["H", "2i", 0.475, 0.3948, 0.1806], ["H", "2i", 0.4499, 0.1106, 0.0829], ["Ga", "2i", 0.0971, 0.6336, 0.2741], ["C", "2i", 0.09, 0.3112, 0.187], ["C", "2i", 0.147, 0.1242, 0.2056], ["C", "2i", 0.3816, 0.0731, 0.1946], ["C", "2i", 0.4112, 0.3422, 0.2883], ["C", "2i", 0.4718, 0.1551, 0.3063], ["Cl", "2i", 0.2065, 0.7289, 0.4556], ["Cl", "2i", 0.2383, 0.315, 0.706], ["Cl", "2i", 0.2466, 0.7127, 0.0602]], "relaxed_in": "r²SCAN+rVV10", "starting_structure": "a measured one from the Crystallography Open Database"}, "ground_state": {"method": "r²SCAN+rVV10", "program": "dft", "energy_above_hull_meV_per_atom": 58, "magnetic_order": "none"}, "notes_on_the_results": {"notes": ["By Löwdin's projections, Cl1's p orbital along the axis of Vzz holds 1.63 electrons, and the two across it 1.91 each on average; Cl2's p orbital along the axis of Vzz holds 1.62 electrons, and the two across it 1.92 each on average; Cl3's p orbital along the axis of Vzz holds 1.62 electrons, and the two across it 1.92 each on average. These counts move charge from anions to cations, so they compare only between sites with like neighbours, and to about 0.03 electron. In our tests such counts followed large changes of a gradient, but not always those of about 10%."]}, "run_times": {"this_property": ["r²SCAN+rVV10 single point with electric field gradients (42 atoms, 84 k-points): 19 s on 16 vCPUs (AMD EPYC).", "r²SCAN+rVV10 single point (42 atoms, 84 k-points): 27 s on 16 vCPUs (AMD EPYC).", "Together these used 12 vCPU-minutes."]}}